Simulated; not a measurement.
{"formula": "Ag3AsS4", "space_group": "Pmn2_1", "property": "point defect", "of": {"defect": "As vacancy"}, "method": {"name": "r²SCAN supercell at one k-point, searched from several starting structures in PBEsol, corrected for its size, and set against HSE06's band edges", "program": "VASP 6.6.1, with our DFT code for the band edges and the permittivity, and pydefect 0.10.1 for the correction", "known_error": "This sort of defect wasn't checked systematically, but donors' levels deeper than 0.1 eV were 0.4 eV from measured ones on average, and anion vacancies' 0.6 eV; formation energies were 0.5 eV off for Schottky and Frenkel pairs, nearly all in halides, and a like calculation of neutral oxygen vacancies was 0.8 eV off."}, "notes": ["Charges from +1 to −5 were calculated, in a supercell of 48 atoms whose images lie 9.6 Å apart. There, at one mean-value k-point, away from Γ, VASP relaxed 51 defect structures with PBEsol, and then, with r²SCAN, the best at each charge that the defect held. A relaxation stops, often at its first step in the second functional, once it is predicted to gain under 4 meV more in the first or 8 meV in the second, and that gain is counted. One that runs out of steps may have up to 50 meV left. The size correction (after Kumagai and Oba) uses a static permittivity of 9.7 to 10.3 by axis.", "The remaining notes are on the crystal's structure and ground state.", "r²SCAN puts Cu's and Ag's filled d levels too high, so such a compound's gap is typically 0.6 to 1.1 eV too narrow, and can close."], "caution": "Some of these results are doubtful; see the notes after them.", "values": {"stable_charges": null, "transition_levels": null, "formation_energy_with_fermi_level_at_valence_band_top_eV": null, "formation_energy_with_fermi_level_in_mid_gap_eV": null}, "structure": {"cell": {"a": 7.817, "b": 6.987, "c": 6.615}, "sites": [["Ag", "2a", 0, 0.1495, 0], ["Ag", "4b", 0.2327, 0.3096, 0.46], ["As", "2a", 0, 0.8143, 0.4792], ["S", "2a", 0, 0.1029, 0.6101], ["S", "2a", 0, 0.8132, 0.1485], ["S", "4b", 0.2294, 0.6592, 0.5839]], "relaxed_in": "r²SCAN", "starting_structure": "a measured one from the Crystallography Open Database"}, "ground_state": {"method": "r²SCAN", "program": "our DFT code", "energy_above_hull_meV_per_atom": 0, "magnetic_order": "none"}, "notes_on_the_results": {"notes": ["The band edges are HSE06's, by our DFT code, 1.6 eV apart. Aligned by the mean electrostatic potential, HSE06's valence-band top lies 0.47 eV below r²SCAN's, and its conduction-band bottom 0.25 eV above r²SCAN's, whose gap is 0.84 eV with the supercell's settings. Unless it is said below, a deep level stays put while those edges move, so its depth changes by that edge's shift.", "The defect's levels aren't settled, since at a charge of −1 and −3 the whole cell rearranged. Started from the same rearrangement, the perfect supercell gains nothing that matters in PBEsol, so the rearrangement is the defect's own, and reaches too far for this cell.", "The study goes on without counting those runs of the defect, so none of the numbers below is settled. That leaves no calculated state at a charge of −1, though one there may be stable. It may lie far lower, so any formation energy below may be far too high, and any charge beyond those that were calculated is a guess. As the Fermi level rises through the gap, the defect's charge goes from +1 to −2. (+1/−2) isn't settled: at a charge of −1, a state that holds its hole may be missing. Whatever that state's energy, the charges 0 and −2 cross 1.44 eV above the valence-band top and 0.12 eV below the conduction-band bottom. The charge of +1 may not be stable at all, since the state at a charge of −1 may lie lower.", "At a charge of −2, with one unpaired electron and 70% of the atoms' spin on three S and one As, one Ag atom nearby moves 2.0 Å towards the site, and then has 3 S at 2.42 to 2.51 Å and 1 Ag at 2.86 Å, while 2 other Ag atoms move 1.1 to 1.2 Å, and 3 atoms have between them formed 2 S–S bonds of 2.07 Å. At a charge of +1, one S atom nearby moves 2.2 Å, into the empty site, and then has 3 S at 2.06 to 2.13 Å.", "Formation energy, not settled: 1.28 eV with the Fermi level in mid-gap (0.50 eV at the valence-band top and 1.74 eV at the conduction-band bottom), under the conditions of growth that favour the defect most, with a chemical potential, counted from the element at 0 K, of −0.51 eV for As, in equilibrium with solid AgS₂ (structure by analogy) and solid Ag₇AsS₆ from the Materials Project. Under the conditions that favour it least, it costs 0.07 eV more.", "At a charge of +1, 0, −1, −2 and −3 at least one starting structure didn't settle, or rearranged the whole cell, and is left out. At a charge of −3 or above, the vacancy's holes can bond the anions around it in many ways. So further starting structures brought those anions together, or moved one towards the empty site. The most promising new structures, if any, were also relaxed in r²SCAN, and count where it finds them clearly lower. A still lower one isn't ruled out.", "These further numbers aren't settled. States at a charge of −1 and −3 aren't counted, since the whole cell rearranged. If they are counted, then by r²SCAN's own states, at +1, 0, −1, −2, −3, −4 and −5, (+1/−1) lies 0.22 eV below the conduction-band bottom, (−1/−3) lies 0.21 eV below the conduction-band bottom and (−1/−2) lies 0.12 eV inside the conduction band. At a charge of 0 the search for a trapped electron found one that is bound by 0.04 eV, but only 16% of it lies on its leading atom. The distortion that traps the electron costs 0.34 eV, so that its light would peak at 1.19 eV.", "At a charge of +1 it has in effect become S on As's site beside a vacancy of S. No barrier to that change was calculated, so a plain vacancy may persist, with other levels. Only the nearest neighbours are listed, so longer bonds may be left out."]}, "run_times": {"this_property": ["Our DFT code, r²SCAN single point (16 atoms, 36 k-points): 10 s on 4 vCPUs (AMD EPYC).", "Our DFT code, HSE06 single point with band energies (16 atoms, 54 k-points, bands at 2 k-points): 3.8 min on 16 vCPUs (AMD EPYC).", "Our DFT code, r²SCAN single point with band energies (16 atoms, 54 k-points, bands at 4 k-points): 17 s on 4 vCPUs (AMD EPYC).", "Our DFT code, r²SCAN DFPT Γ-point phonons, permittivity and Born charges with their ground state (16 atoms, 72 k-points, 294-point k-mesh for the density and further k-points of its own for the field's response): 5.4 min on 16 vCPUs (AMD EPYC).", "pydefect, finite-size charge corrections, 69 runs: 1 to 3 s each on 4 vCPUs, summing to 2.8 min.", "Its runs, timed or not, include those on the perfect crystal, and any on an element, but not those behind its hull of competing phases."]}}